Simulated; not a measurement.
{"pair": "Ar–K", "atomic_numbers": [18, 19], "series": ["Short-range repulsion between Ar and another atom", "Short-range repulsion between K and another atom"], "about": "The energy of two neutral atoms as they're pushed together, over that of the separate atoms in the same method. It sets how an ion scatters and slows in plasma etching, sputtering and implantation. Each value is that of the lowest electronic state found with the nuclei at rest. A real collision can be too fast to stay in that state, and can eject electrons, and in a solid the neighbours change the last few eV.", "method": "All-electron calculations in PySCF, spin-unrestricted, with scalar relativity (spin-free X2C), Gaussian nuclei, density fitting and no spin–orbit coupling. The basis is Dyall's uncontracted all-electron triple-zeta one, to which we added even-tempered diffuse functions, and d and f functions in its gaps. It has no counterpoise correction. Of the functionals, r²SCAN is the main one, and only ωB97M-V has a term for dispersion.", "search": "At each distance r²SCAN searched the spins and the numbers of filled σ, π, δ and φ orbitals, in the like double-zeta basis, with real orbitals and the symmetry C2v. It moved one electron at a time, tried the neighbouring distances' configurations and orbitals, and tried opposite spins on the two atoms. The other methods ranked up to twelve of its configurations within 2 eV of its lowest, in that basis. Its own lowest few and each of theirs were then run in the triple-zeta basis, where each method gives its lowest. They all start from r²SCAN's orbitals, so they can miss a state that it puts higher or lacks, as where Hartree–Fock would part the two spins further, or slide into another of the same symmetry. No solution's stability was tested, so one may be a saddle point, and too high. For each free atom, up to eight within 2 eV were run in every method. A d-block atom was also run from every high-spin filling of its s and d orbitals, and of their hybrids. Under about 100 eV, Hartree–Fock then made a like search of its own for the pair, and gives the lower of its two results. MP2 and CCSD(T) weren't run on that search's states.", "correlated_methods": "CCSD(T) is unrestricted MP2 in the triple-zeta basis, plus the difference between CCSD(T) and MP2 in the double-zeta one, without its highest empty orbitals. For the pair it's the lowest over the configurations that are lowest in r²SCAN, ωB97M-V or MP2. A run with an amplitude over 0.6 has broken down, and isn't counted, for the pair or for an atom. CCSD(T) also needs the same Hartree–Fock determinant in both bases. So under 100 eV it isn't given where a jump in the difference between their MP2 correlation energies suggests otherwise, as at about 0.2% of points. MP2 and CCSD(T) correlate the outer 33 of the 37 electrons, and are given only at distances where a gap still lies between those and the rest. In MP2 tests of four heavy pairs that freeze shallow shells, that raised the repulsion by up to 4% at 20 to 110 eV, and by up to 16% at a few eV.", "formulas": "ZBL, Kr–C and Molière aren't calculations of this pair. They're the general screened Coulomb formulas that simulators of sputtering and implantation use, with the last two on Firsov's screening length, as in SDTrimSP's manual (Mutzke et al., report IPP 2019-02).", "numerical_checks": "A sample of 89 pairs was searched again, about twice as widely. Atoms with open d shells are the hardest to search, and there is one such atom in 39 of those pairs, and two in 14. Of the sample's 1845 distances, the second search was over 0.05 eV lower at 5 (at worst by 0.08 eV, for Mg–La at 2.2 Å, or 4% of its energy of 2.11 eV), and the first at 4 (at worst by 0.12 eV, for Br–Zr at 2 Å, or 7.1% of its energy of -1.67 eV). At 24 test geometries of 12 pairs, a much finer grid, exact integrals on the same density, and dropping fewer nearly dependent functions each moved r²SCAN's repulsion by at most 0.004 eV, and at most 0.7%.", "lab_check": "This sort of pair hasn't been checked against measurements, which we have only for pairs of noble gases. Pairs of noble gases missed our check against 26 curves of 14 pairs, which were fitted to the scattering of fast beams between 1954 and 1974, and mostly come from one review (Leonas, Sov. Phys. Usp. 15, 266 (1973)). At the middles of those curves, from 0.4 to 78 eV, r²SCAN's closest approach is off by a mean 5.4% (the mark was 5%, the signed mean is +3.7% and the worst 13%), CCSD(T)'s by 5.4% and the ZBL formula's by 9.7%. In its changes between pairs, of a mean 0.61 Å, r²SCAN is off by 21% (the mark was a third), with the right sign in 219 of the 222 over 0.1 Å.", "free_atoms_in_r²SCAN": {"Ar": {"spin": 0, "highest_filled_level_eV": -10.71}, "K": {"spin": 1, "highest_filled_level_eV": -2.59}}, "energies_eV": [{"distance_Å": 0.15, "r²SCAN": 11829.2, "LDA": 11811.3, "PBE0": 11826.8, "ωB97M-V": 11832.2, "Hartree–Fock": 11839.6, "MP2": 11831.8, "CCSD(T)": 11832.3, "ZBL": 11522.5, "Kr–C": 11760.0, "Molière": 11277.7}, {"distance_Å": 0.2, "r²SCAN": 6799.3, "LDA": 6783.9, "PBE0": 6797.3, "ωB97M-V": 6802.2, "Hartree–Fock": 6807.1, "MP2": 6800.6, "CCSD(T)": 6801.7, "ZBL": 6639.1, "Kr–C": 6849.2, "Molière": 6610.8}, {"distance_Å": 0.25, "r²SCAN": 4357.7, "LDA": 4342.1, "PBE0": 4355.3, "ωB97M-V": 4359.7, "Hartree–Fock": 4366.7, "MP2": 4358.9, "CCSD(T)": 4360.1, "ZBL": 4153.5, "Kr–C": 4349.3, "Molière": 4257.6}, {"distance_Å": 0.3, "r²SCAN": 2971.0, "LDA": 2958.2, "PBE0": 2969.9, "ωB97M-V": 2973.3, "Hartree–Fock": 2982.4, "MP2": 2974.3, "CCSD(T)": 2975.5, "ZBL": 2746.1, "Kr–C": 2920.6, "Molière": 2923.6}, {"distance_Å": 0.35, "r²SCAN": 2045.2, "LDA": 2034.8, "PBE0": 2044.2, "ωB97M-V": 2047.0, "Hartree–Fock": 2053.1, "MP2": 2046.7, "CCSD(T)": 2047.7, "ZBL": 1891.2, "Kr–C": 2039.9, "Molière": 2101.6}, {"distance_Å": 0.4, "r²SCAN": 1455.2, "LDA": 1446.6, "PBE0": 1454.7, "ωB97M-V": 1456.8, "Hartree–Fock": 1461.8, "MP2": 1456.1, "CCSD(T)": 1457.0, "ZBL": 1344.6, "Kr–C": 1467.4, "Molière": 1562.1}, {"distance_Å": 0.45, "r²SCAN": 1071.3, "LDA": 1064.0, "PBE0": 1071.0, "ωB97M-V": 1072.9, "Hartree–Fock": 1078.0, "MP2": 1071.9, "CCSD(T)": 1072.8, "ZBL": 980.9, "Kr–C": 1080.5, "Molière": 1190.2}, {"distance_Å": 0.5, "r²SCAN": 812.2, "LDA": 805.9, "PBE0": 812.2, "ωB97M-V": 813.9, "Hartree–Fock": 819.0, "MP2": 813.2, "CCSD(T)": 813.7, "ZBL": 731.0, "Kr–C": 811.0, "Molière": 924.0}, {"distance_Å": 0.6, "r²SCAN": 500.8, "LDA": 495.3, "PBE0": 500.7, "ωB97M-V": 502.3, "Hartree–Fock": 507.3, "MP2": 502.1, "CCSD(T)": 502.5, "ZBL": 426.9, "Kr–C": 478.4, "Molière": 579.7}, {"distance_Å": 0.7, "r²SCAN": 330.7, "LDA": 326.3, "PBE0": 330.8, "ωB97M-V": 332.3, "Hartree–Fock": 336.6, "MP2": 331.3, "CCSD(T)": 332.2, "ZBL": 262.5, "Kr–C": 296.3, "Molière": 377.2}, {"distance_Å": 0.8, "r²SCAN": 218.2, "LDA": 214.2, "PBE0": 218.1, "ωB97M-V": 219.4, "Hartree–Fock": 224.5, "MP2": 219.0, "CCSD(T)": 219.5, "ZBL": 167.8, "Kr–C": 190.6, "Molière": 251.5}, {"distance_Å": 0.9, "r²SCAN": 142.4, "LDA": 139.0, "PBE0": 142.6, "ωB97M-V": 143.9, "Hartree–Fock": 148.0, "MP2": 143.2, "CCSD(T)": 144.0, "ZBL": 110.4, "Kr–C": 126.3, "Molière": 170.6}, {"distance_Å": 1.0, "r²SCAN": 95.33, "LDA": 92.17, "PBE0": 95.5, "ωB97M-V": 96.3, "Hartree–Fock": 100.4, "MP2": 96.0, "CCSD(T)": 96.65, "ZBL": 74.43, "Kr–C": 85.65, "Molière": 117.3}, {"distance_Å": 1.1, "r²SCAN": 67.0, "LDA": 64.16, "PBE0": 67.0, "ωB97M-V": 67.56, "Hartree–Fock": 71.75, "MP2": 67.71, "CCSD(T)": 67.98, "ZBL": 51.17, "Kr–C": 59.19, "Molière": 81.46}, {"distance_Å": 1.2, "r²SCAN": 49.29, "LDA": 46.76, "PBE0": 49.19, "ωB97M-V": 49.77, "Hartree–Fock": 53.22, "MP2": 50.33, "CCSD(T)": 50.16, "ZBL": 35.78, "Kr–C": 41.51, "Molière": 57.06}, {"distance_Å": 1.3, "r²SCAN": 36.94, "LDA": 34.89, "PBE0": 36.99, "ωB97M-V": 37.74, "Hartree–Fock": 40.61, "MP2": 37.93, "CCSD(T)": 38.24, "ZBL": 25.4, "Kr–C": 29.46, "Molière": 40.25}, {"distance_Å": 1.4, "r²SCAN": 27.22, "LDA": 25.46, "PBE0": 27.23, "ωB97M-V": 27.87, "Hartree–Fock": 30.59, "MP2": 27.81, "CCSD(T)": 28.11, "ZBL": 18.28, "Kr–C": 21.11, "Molière": 28.57}, {"distance_Å": 1.5, "r²SCAN": 20.02, "LDA": 18.52, "PBE0": 19.99, "ωB97M-V": 20.52, "Hartree–Fock": 22.66, "MP2": 20.52, "CCSD(T)": 20.74, "ZBL": 13.33, "Kr–C": 15.24, "Molière": 20.38}, {"distance_Å": 1.6, "r²SCAN": 14.63, "LDA": 13.36, "PBE0": 14.58, "ωB97M-V": 14.99, "Hartree–Fock": 16.66, "MP2": 15.0, "CCSD(T)": 15.16, "ZBL": 9.828, "Kr–C": 11.08, "Molière": 14.6}, {"distance_Å": 1.8, "r²SCAN": 7.607, "LDA": 6.714, "PBE0": 7.556, "ωB97M-V": 7.797, "Hartree–Fock": 8.782, "MP2": 7.768, "CCSD(T)": 7.863, "ZBL": 5.518, "Kr–C": 5.944, "Molière": 7.581}, {"distance_Å": 2.0, "r²SCAN": 3.834, "LDA": 3.225, "PBE0": 3.811, "ωB97M-V": 3.939, "Hartree–Fock": 4.531, "MP2": 3.895, "CCSD(T)": 3.952, "ZBL": 3.216, "Kr–C": 3.239, "Molière": 3.985}, {"distance_Å": 2.2, "r²SCAN": 1.893, "LDA": 1.481, "PBE0": 1.894, "ωB97M-V": 1.956, "Hartree–Fock": 2.325, "MP2": 1.918, "CCSD(T)": 1.951, "ZBL": 1.935, "Kr–C": 1.786, "Molière": 2.116}, {"distance_Å": 2.4, "r²SCAN": 0.928, "LDA": 0.648, "PBE0": 0.944, "ωB97M-V": 0.969, "Hartree–Fock": 1.211, "MP2": 0.943, "CCSD(T)": 0.962, "ZBL": 1.195, "Kr–C": 0.994, "Molière": 1.133}, {"distance_Å": 2.6, "r²SCAN": 0.459, "LDA": 0.266, "PBE0": 0.482, "ωB97M-V": 0.489, "Hartree–Fock": 0.657, "MP2": 0.474, "CCSD(T)": 0.484, "ZBL": 0.754, "Kr–C": 0.557, "Molière": 0.611}, {"distance_Å": 2.8, "r²SCAN": 0.236, "LDA": 0.097, "PBE0": 0.258, "ωB97M-V": 0.26, "Hartree–Fock": 0.383, "MP2": 0.252, "CCSD(T)": 0.255, "ZBL": 0.484, "Kr–C": 0.314, "Molière": 0.331}, {"distance_Å": 3.0, "r²SCAN": 0.13, "LDA": 0.024, "PBE0": 0.148, "ωB97M-V": 0.151, "Hartree–Fock": 0.245, "MP2": 0.146, "CCSD(T)": 0.146, "ZBL": 0.315, "Kr–C": 0.178, "Molière": 0.181}, {"distance_Å": 3.25, "r²SCAN": 0.071, "LDA": -0.012, "PBE0": 0.082, "ωB97M-V": 0.089, "Hartree–Fock": 0.159, "MP2": 0.084, "CCSD(T)": 0.082, "ZBL": 0.187, "Kr–C": 0.088, "Molière": 0.085}, {"distance_Å": 3.5, "r²SCAN": 0.043, "LDA": -0.025, "PBE0": 0.049, "ωB97M-V": 0.059, "Hartree–Fock": 0.114, "MP2": 0.053, "CCSD(T)": 0.05, "ZBL": 0.112, "Kr–C": 0.044, "Molière": 0.04}], "closest_approach": {"about": "The turning point of a head-on collision with that energy in the centre-of-mass frame, by interpolating each method's energies.", "values": [{"energy_eV": 1, "distance_Å": {"r²SCAN": 2.379, "LDA": 2.297, "PBE0": 2.383, "ωB97M-V": 2.391, "Hartree–Fock": 2.461, "MP2": 2.383, "CCSD(T)": 2.389, "ZBL": 2.476, "Kr–C": 2.398, "Molière": 2.44}, "formulas'_errors_in_%_of_r²SCAN's_distance": {"ZBL": 4.1, "Kr–C": 0.8, "Molière": 2.6}, "of_the_methods_but_Hartree–Fock": {"spread_in_%_of_r²SCAN's_distance": 4.0, "against_ZBL": "all stop the atoms closer together"}}, {"energy_eV": 3, "distance_Å": {"r²SCAN": 2.07, "LDA": 2.019, "PBE0": 2.069, "ωB97M-V": 2.078, "Hartree–Fock": 2.123, "MP2": 2.074, "CCSD(T)": 2.079, "ZBL": 2.027, "Kr–C": 2.026, "Molière": 2.089}, "formulas'_errors_in_%_of_r²SCAN's_distance": {"ZBL": -2.1, "Kr–C": -2.2, "Molière": 0.9}, "of_the_methods_but_Hartree–Fock": {"spread_in_%_of_r²SCAN's_distance": 2.9, "against_ZBL": "they disagree on the sign"}}, {"energy_eV": 10, "distance_Å": {"r²SCAN": 1.717, "LDA": 1.685, "PBE0": 1.715, "ωB97M-V": 1.725, "Hartree–Fock": 1.76, "MP2": 1.724, "CCSD(T)": 1.728, "ZBL": 1.594, "Kr–C": 1.633, "Molière": 1.715}, "formulas'_errors_in_%_of_r²SCAN's_distance": {"ZBL": -7.2, "Kr–C": -4.9, "Molière": -0.1}, "of_the_methods_but_Hartree–Fock": {"spread_in_%_of_r²SCAN's_distance": 2.5, "against_ZBL": "all stop the atoms farther apart"}}, {"energy_eV": 30, "distance_Å": {"r²SCAN": 1.368, "LDA": 1.348, "PBE0": 1.369, "ωB97M-V": 1.376, "Hartree–Fock": 1.407, "MP2": 1.376, "CCSD(T)": 1.379, "ZBL": 1.251, "Kr–C": 1.295, "Molière": 1.386}, "formulas'_errors_in_%_of_r²SCAN's_distance": {"ZBL": -8.6, "Kr–C": -5.4, "Molière": 1.3}, "of_the_methods_but_Hartree–Fock": {"spread_in_%_of_r²SCAN's_distance": 2.2, "against_ZBL": "all stop the atoms farther apart"}}, {"energy_eV": 100, "distance_Å": {"r²SCAN": 0.987, "LDA": 0.979, "PBE0": 0.988, "ωB97M-V": 0.99, "Hartree–Fock": 1.001, "MP2": 0.989, "CCSD(T)": 0.991, "ZBL": 0.925, "Kr–C": 0.959, "Molière": 1.043}, "formulas'_errors_in_%_of_r²SCAN's_distance": {"ZBL": -6.4, "Kr–C": -2.8, "Molière": 5.7}, "of_the_methods_but_Hartree–Fock": {"spread_in_%_of_r²SCAN's_distance": 1.2, "against_ZBL": "all stop the atoms farther apart"}}, {"energy_eV": 300, "distance_Å": {"r²SCAN": 0.724, "LDA": 0.72, "PBE0": 0.724, "ωB97M-V": 0.725, "Hartree–Fock": 0.728, "MP2": 0.724, "CCSD(T)": 0.725, "ZBL": 0.672, "Kr–C": 0.697, "Molière": 0.756}, "formulas'_errors_in_%_of_r²SCAN's_distance": {"ZBL": -7.2, "Kr–C": -3.6, "Molière": 4.5}, "of_the_methods_but_Hartree–Fock": {"spread_in_%_of_r²SCAN's_distance": 0.6, "against_ZBL": "all stop the atoms farther apart"}}, {"energy_eV": 1000, "distance_Å": {"r²SCAN": 0.462, "LDA": 0.4608, "PBE0": 0.462, "ωB97M-V": 0.4623, "Hartree–Fock": 0.4632, "MP2": 0.4621, "CCSD(T)": 0.4623, "ZBL": 0.4468, "Kr–C": 0.4632, "Molière": 0.484}, "formulas'_errors_in_%_of_r²SCAN's_distance": {"ZBL": -3.3, "Kr–C": 0.3, "Molière": 4.8}, "of_the_methods_but_Hartree–Fock": {"spread_in_%_of_r²SCAN's_distance": 0.3, "against_ZBL": "all stop the atoms farther apart"}}, {"energy_eV": 3000, "distance_Å": {"r²SCAN": 0.2987, "LDA": 0.2981, "PBE0": 0.2987, "ωB97M-V": 0.2988, "Hartree–Fock": 0.2992, "MP2": 0.2989, "CCSD(T)": 0.2989, "ZBL": 0.2888, "Kr–C": 0.2965, "Molière": 0.2963}, "formulas'_errors_in_%_of_r²SCAN's_distance": {"ZBL": -3.3, "Kr–C": -0.8, "Molière": -0.8}, "of_the_methods_but_Hartree–Fock": {"spread_in_%_of_r²SCAN's_distance": 0.3, "against_ZBL": "all stop the atoms farther apart"}}]}, "momentum_transfer_cross_section": {"about": "The classical scattering integral of 1 − cos θ over the impact area, at that energy in the centre-of-mass frame, by our own quadrature. A calculated curve counts only where it's positive, so the pair's attraction is left out. The nuclear stopping is the energy that the moving atom loses to one at rest, integrated over the impact area, and so is that area times half its loss in a head-on collision. It's for the elements' mean masses, and leaves out electronic stopping.", "values": [{"energy_eV": 100, "area_Å²": {"r²SCAN": 3.79, "LDA": 3.7, "PBE0": 3.79, "ωB97M-V": 3.82, "Hartree–Fock": 3.95, "MP2": 3.82, "CCSD(T)": 3.83, "ZBL": 3.25, "Kr–C": 3.51, "Molière": 4.11}, "formulas'_errors_in_%_of_r²SCAN's_area": {"ZBL": -14.2, "Kr–C": -7.5, "Molière": 8.5}, "nuclear_stopping": {"Ar on K": {"energy_in_the_laboratory_eV": 202, "eV_Å²": {"r²SCAN": 383.0, "ZBL": 329.0}}, "K on Ar": {"energy_in_the_laboratory_eV": 198, "eV_Å²": {"r²SCAN": 375.0, "ZBL": 322.0}}}}, {"energy_eV": 300, "area_Å²": {"r²SCAN": 2.07, "LDA": 2.05, "PBE0": 2.07, "ωB97M-V": 2.08, "Hartree–Fock": 2.11, "MP2": 2.08, "CCSD(T)": 2.08, "ZBL": 1.78, "Kr–C": 1.92, "Molière": 2.28}, "formulas'_errors_in_%_of_r²SCAN's_area": {"ZBL": -13.8, "Kr–C": -7.0, "Molière": 10.3}, "nuclear_stopping": {"Ar on K": {"energy_in_the_laboratory_eV": 607, "eV_Å²": {"r²SCAN": 628.0, "ZBL": 541.0}}, "K on Ar": {"energy_in_the_laboratory_eV": 594, "eV_Å²": {"r²SCAN": 614.0, "ZBL": 529.0}}}}, {"energy_eV": 1000, "area_Å²": {"r²SCAN": 0.917, "LDA": 0.911, "PBE0": 0.917, "ωB97M-V": 0.919, "Hartree–Fock": 0.925, "MP2": 0.918, "CCSD(T)": 0.919, "ZBL": 0.831, "Kr–C": 0.895, "Molière": 1.02}, "formulas'_errors_in_%_of_r²SCAN's_area": {"ZBL": -9.4, "Kr–C": -2.4, "Molière": 11.0}, "nuclear_stopping": {"Ar on K": {"energy_in_the_laboratory_eV": 2022, "eV_Å²": {"r²SCAN": 927.0, "ZBL": 840.0}}, "K on Ar": {"energy_in_the_laboratory_eV": 1979, "eV_Å²": {"r²SCAN": 907.0, "ZBL": 822.0}}}}, {"energy_eV": 3000, "area_Å²": {"r²SCAN": 0.395, "LDA": 0.393, "PBE0": 0.395, "ωB97M-V": 0.395, "Hartree–Fock": 0.396, "MP2": 0.395, "CCSD(T)": 0.395, "ZBL": 0.37, "Kr–C": 0.394, "Molière": 0.412}, "formulas'_errors_in_%_of_r²SCAN's_area": {"ZBL": -6.4, "Kr–C": -0.2, "Molière": 4.5}, "nuclear_stopping": {"Ar on K": {"energy_in_the_laboratory_eV": 6065, "eV_Å²": {"r²SCAN": 1200.0, "ZBL": 1120.0}}, "K on Ar": {"energy_in_the_laboratory_eV": 5936, "eV_Å²": {"r²SCAN": 1170.0, "ZBL": 1100.0}}}}]}, "electronic_states": {"about": "In r²SCAN. The screening is the energy as a share of the bare nuclei's repulsion. The spin is the excess of electrons with one spin over those with the other, or 2S. Where S² is well over S(S + 1), the determinant mixes several spin states, and its spin needn't be the true ground state's. Other methods' spins are given where their lowest configuration's differs. A dipole is positive if the second atom's end is. The next configuration's energy is over the lowest's, and is given only where one that was run lies within 1 eV. It has to differ in its numbers of σ, π, δ or φ electrons, or of doubly filled orbitals.", "values": [{"distance_Å": 0.15, "screening": 0.36, "electrons": "18 σ, 15 π, 4 δ", "spin": 1, "S²": 1.37, "highest_filled_level_eV": -6.39, "dipole_D": -0.21, "next_configuration_eV": 0.6, "starts_tried": 17}, {"distance_Å": 0.2, "screening": 0.276, "electrons": "17 σ, 16 π, 4 δ", "spin": 5, "S²": 8.75, "highest_filled_level_eV": -5.37, "dipole_D": -0.58, "starts_tried": 14}, {"distance_Å": 0.25, "screening": 0.221, "electrons": "17 σ, 16 π, 4 δ", "spin": 1, "S²": 0.78, "highest_filled_level_eV": -3.65, "dipole_D": 0.32, "spin_in_other_methods": {"Hartree–Fock": 3}, "next_configuration_eV": 0.62, "starts_tried": 17}, {"distance_Å": 0.3, "screening": 0.181, "electrons": "19 σ, 14 π, 4 δ", "spin": 3, "S²": 3.75, "highest_filled_level_eV": -3.0, "dipole_D": 0.13, "next_configuration_eV": 0.79, "starts_tried": 19}, {"distance_Å": 0.35, "screening": 0.145, "electrons": "19 σ, 14 π, 4 δ", "spin": 3, "S²": 3.75, "highest_filled_level_eV": -2.71, "dipole_D": -0.48, "next_configuration_eV": 0.58, "starts_tried": 16}, {"distance_Å": 0.4, "screening": 0.118, "electrons": "18 σ, 15 π, 4 δ", "spin": 1, "S²": 0.76, "highest_filled_level_eV": -1.15, "dipole_D": 2.06, "spin_in_other_methods": {"Hartree–Fock": 3}, "next_configuration_eV": 0.32, "starts_tried": 12}, {"distance_Å": 0.45, "screening": 0.0979, "electrons": "18 σ, 15 π, 4 δ", "spin": 1, "S²": 0.75, "highest_filled_level_eV": -1.54, "dipole_D": 1.81, "spin_in_other_methods": {"Hartree–Fock": 3}, "starts_tried": 12}, {"distance_Å": 0.5, "screening": 0.0825, "electrons": "18 σ, 15 π, 4 δ", "spin": 1, "S²": 0.93, "highest_filled_level_eV": -2.14, "dipole_D": 1.34, "next_configuration_eV": 0.53, "starts_tried": 14}, {"distance_Å": 0.6, "screening": 0.061, "electrons": "18 σ, 15 π, 4 δ", "spin": 3, "S²": 3.76, "highest_filled_level_eV": -3.86, "dipole_D": 0.61, "starts_tried": 20}, {"distance_Å": 0.7, "screening": 0.047, "electrons": "18 σ, 16 π, 3 δ", "spin": 1, "S²": 1.75, "highest_filled_level_eV": -4.97, "dipole_D": 0.27, "next_configuration_eV": 0.51, "starts_tried": 22}, {"distance_Å": 0.8, "screening": 0.0354, "electrons": "18 σ, 17 π, 2 δ", "spin": 3, "S²": 3.75, "highest_filled_level_eV": -3.55, "dipole_D": 0.33, "next_configuration_eV": 0.44, "starts_tried": 24}, {"distance_Å": 0.9, "screening": 0.026, "electrons": "19 σ, 16 π, 2 δ", "spin": 3, "S²": 3.75, "highest_filled_level_eV": -2.99, "dipole_D": 0.31, "next_configuration_eV": 0.25, "starts_tried": 23}, {"distance_Å": 1.0, "screening": 0.0194, "electrons": "20 σ, 16 π, 1 δ", "spin": 1, "S²": 1.23, "highest_filled_level_eV": -2.55, "dipole_D": 0.3, "spin_in_other_methods": {"Hartree–Fock": 3}, "next_configuration_eV": 0.01, "starts_tried": 29}, {"distance_Å": 1.1, "screening": 0.015, "electrons": "20 σ, 16 π, 1 δ", "spin": 1, "S²": 0.75, "highest_filled_level_eV": -2.06, "dipole_D": 0.23, "next_configuration_eV": 0.02, "starts_tried": 19}, {"distance_Å": 1.2, "screening": 0.012, "electrons": "21 σ, 16 π", "spin": 1, "S²": 0.79, "highest_filled_level_eV": -2.91, "dipole_D": -0.3, "next_configuration_eV": 0.63, "starts_tried": 14}, {"distance_Å": 1.3, "screening": 0.00975, "electrons": "21 σ, 16 π", "spin": 1, "S²": 0.76, "highest_filled_level_eV": -2.7, "dipole_D": -0.01, "starts_tried": 14}, {"distance_Å": 1.4, "screening": 0.00774, "electrons": "21 σ, 16 π", "spin": 1, "S²": 0.75, "highest_filled_level_eV": -2.71, "dipole_D": 0.39, "starts_tried": 10}, {"distance_Å": 1.5, "screening": 0.0061, "electrons": "21 σ, 16 π", "spin": 1, "S²": 0.75, "highest_filled_level_eV": -2.53, "dipole_D": 0.41, "starts_tried": 8}, {"distance_Å": 1.6, "screening": 0.00475, "electrons": "21 σ, 16 π", "spin": 1, "S²": 0.75, "highest_filled_level_eV": -2.45, "dipole_D": 0.22, "starts_tried": 8}, {"distance_Å": 1.8, "screening": 0.00278, "electrons": "21 σ, 16 π", "spin": 1, "S²": 0.75, "highest_filled_level_eV": -2.39, "dipole_D": -0.47, "starts_tried": 8}, {"distance_Å": 2.0, "screening": 0.00156, "electrons": "21 σ, 16 π", "spin": 1, "S²": 0.75, "highest_filled_level_eV": -2.37, "dipole_D": -1.21, "starts_tried": 8}, {"distance_Å": 2.2, "screening": 0.000846, "electrons": "21 σ, 16 π", "spin": 1, "S²": 0.75, "highest_filled_level_eV": -2.36, "dipole_D": -1.74, "starts_tried": 8}, {"distance_Å": 2.4, "screening": 0.000452, "electrons": "21 σ, 16 π", "spin": 1, "S²": 0.75, "highest_filled_level_eV": -2.36, "dipole_D": -2.06, "starts_tried": 8}, {"distance_Å": 2.6, "screening": 0.000243, "electrons": "21 σ, 16 π", "spin": 1, "S²": 0.75, "highest_filled_level_eV": -2.37, "dipole_D": -2.18, "starts_tried": 8}, {"distance_Å": 2.8, "screening": 0.000134, "electrons": "21 σ, 16 π", "spin": 1, "S²": 0.75, "highest_filled_level_eV": -2.39, "dipole_D": -2.14, "starts_tried": 8}, {"distance_Å": 3.0, "screening": 7.95e-05, "electrons": "21 σ, 16 π", "spin": 1, "S²": 0.75, "highest_filled_level_eV": -2.41, "dipole_D": -2.0, "starts_tried": 8}, {"distance_Å": 3.25, "screening": 4.65e-05, "electrons": "21 σ, 16 π", "spin": 1, "S²": 0.75, "highest_filled_level_eV": -2.45, "dipole_D": -1.73, "starts_tried": 8}, {"distance_Å": 3.5, "screening": 3.06e-05, "electrons": "21 σ, 16 π", "spin": 1, "S²": 0.75, "highest_filled_level_eV": -2.48, "dipole_D": -1.45, "starts_tried": 8}]}, "convergence_with_the_basis": [{"distance_Å": 0.3, "r²SCAN_eV": {"double_zeta": 2996.3, "triple_zeta": 2971.0, "quadruple_zeta": 2969.2}, "triple_over_quadruple_in_%": 0.1}, {"distance_Å": 0.7, "r²SCAN_eV": {"double_zeta": 338.4, "triple_zeta": 330.7, "quadruple_zeta": 330.3}, "triple_over_quadruple_in_%": 0.1}, {"distance_Å": 1.4, "r²SCAN_eV": {"double_zeta": 27.84, "triple_zeta": 27.22, "quadruple_zeta": 27.14}, "triple_over_quadruple_in_%": 0.3}, {"distance_Å": 2.0, "r²SCAN_eV": {"double_zeta": 3.925, "triple_zeta": 3.834, "quadruple_zeta": 3.824}, "triple_over_quadruple_in_%": 0.3}], "against_VASP": {"about": "How close VASP's PAW files can come. These are other runs than those above: r²SCAN without spin and with Fermi smearing of 0.3 eV, for the pair and its atoms, so that both codes treat spin and occupations alike. The values are free energies. VASP had its PBE-made files, a cubic box of 11 Å and the stated cutoff. Its error is against PySCF with all electrons, and includes those of its frozen cores, its overlapping spheres, its cutoff and its box, and that of PySCF's basis. The box's reached 3.5% in tests with Cs, at 3 eV. VASP's error is given as a percentage only where the all-electron repulsion is over 3 eV. A null is a run that didn't converge or finish, as VASP's may not where its spheres overlap far.", "values": [{"distance_Å": 0.8, "all_electrons_eV": 218.4, "VASP_eV": {"Ar and K_pv at 400 eV": 135.8, "Ar and K_sv at 400 eV": 173.2, "Ar_GW and K_sv_GW at 900 eV": 207.6}, "error_in_%": {"Ar and K_pv at 400 eV": -37.8, "Ar and K_sv at 400 eV": -20.7, "Ar_GW and K_sv_GW at 900 eV": -4.9}}, {"distance_Å": 0.9, "all_electrons_eV": 142.9, "VASP_eV": {"Ar and K_pv at 400 eV": 97.61, "Ar and K_sv at 400 eV": 121.5, "Ar_GW and K_sv_GW at 900 eV": 140.6}, "error_in_%": {"Ar and K_pv at 400 eV": -31.7, "Ar and K_sv at 400 eV": -15.0, "Ar_GW and K_sv_GW at 900 eV": -1.6}}, {"distance_Å": 1.0, "all_electrons_eV": 95.22, "VASP_eV": {"Ar and K_pv at 400 eV": 74.8, "Ar and K_sv at 400 eV": 88.11, "Ar_GW and K_sv_GW at 900 eV": 97.03}, "error_in_%": {"Ar and K_pv at 400 eV": -21.4, "Ar and K_sv at 400 eV": -7.5, "Ar_GW and K_sv_GW at 900 eV": 1.9}}, {"distance_Å": 1.1, "all_electrons_eV": 66.68, "VASP_eV": {"Ar and K_pv at 400 eV": 60.75, "Ar and K_sv at 400 eV": 66.02, "Ar_GW and K_sv_GW at 900 eV": 68.9}, "error_in_%": {"Ar and K_pv at 400 eV": -8.9, "Ar and K_sv at 400 eV": -1.0, "Ar_GW and K_sv_GW at 900 eV": 3.3}}, {"distance_Å": 1.2, "all_electrons_eV": 49.36, "VASP_eV": {"Ar and K_pv at 400 eV": 50.83, "Ar and K_sv at 400 eV": 50.77, "Ar_GW and K_sv_GW at 900 eV": 50.52}, "error_in_%": {"Ar and K_pv at 400 eV": 3.0, "Ar and K_sv at 400 eV": 2.9, "Ar_GW and K_sv_GW at 900 eV": 2.4}}, {"distance_Å": 1.3, "all_electrons_eV": 36.9, "VASP_eV": {"Ar and K_pv at 400 eV": 41.64, "Ar and K_sv at 400 eV": 38.85, "Ar_GW and K_sv_GW at 900 eV": 37.46}, "error_in_%": {"Ar and K_pv at 400 eV": 12.8, "Ar and K_sv at 400 eV": 5.3, "Ar_GW and K_sv_GW at 900 eV": 1.5}}, {"distance_Å": 1.4, "all_electrons_eV": 27.26, "VASP_eV": {"Ar and K_pv at 400 eV": 32.65, "Ar and K_sv at 400 eV": 28.91, "Ar_GW and K_sv_GW at 900 eV": 27.55}, "error_in_%": {"Ar and K_pv at 400 eV": 19.8, "Ar and K_sv at 400 eV": 6.1, "Ar_GW and K_sv_GW at 900 eV": 1.1}}, {"distance_Å": 1.5, "all_electrons_eV": 20.04, "VASP_eV": {"Ar and K_pv at 400 eV": 24.77, "Ar and K_sv at 400 eV": 21.17, "Ar_GW and K_sv_GW at 900 eV": 20.14}, "error_in_%": {"Ar and K_pv at 400 eV": 23.6, "Ar and K_sv at 400 eV": 5.6, "Ar_GW and K_sv_GW at 900 eV": 0.5}}, {"distance_Å": 1.6, "all_electrons_eV": 14.63, "VASP_eV": {"Ar and K_pv at 400 eV": 18.29, "Ar and K_sv at 400 eV": 15.34, "Ar_GW and K_sv_GW at 900 eV": 14.62}, "error_in_%": {"Ar and K_pv at 400 eV": 25.0, "Ar and K_sv at 400 eV": 4.8, "Ar_GW and K_sv_GW at 900 eV": -0.1}}, {"distance_Å": 1.8, "all_electrons_eV": 7.586, "VASP_eV": {"Ar and K_pv at 400 eV": 9.394, "Ar and K_sv at 400 eV": 7.849, "Ar_GW and K_sv_GW at 900 eV": 7.528}, "error_in_%": {"Ar and K_pv at 400 eV": 23.8, "Ar and K_sv at 400 eV": 3.5, "Ar_GW and K_sv_GW at 900 eV": -0.8}}, {"distance_Å": 2.0, "all_electrons_eV": 3.804, "VASP_eV": {"Ar and K_pv at 400 eV": 4.588, "Ar and K_sv at 400 eV": 3.891, "Ar_GW and K_sv_GW at 900 eV": 3.753}, "error_in_%": {"Ar and K_pv at 400 eV": 20.6, "Ar and K_sv at 400 eV": 2.3, "Ar_GW and K_sv_GW at 900 eV": -1.3}}]}, "run_times": ["a free atom's levels in PySCF, in r²SCAN and then Hartree–Fock, to choose its frozen core, 2 runs (1 atoms): 3 s each on 16 vCPUs (AMD EPYC).", "all-electron runs of a free atom in PySCF: a search of its configurations in r²SCAN, and then LDA, PBE0, ωB97M-V, Hartree–Fock, MP2 and CCSD(T), 2 runs (1 atoms): 12 to 16 s each on 16 vCPUs (AMD EPYC).", "all-electron runs of the pair at each distance in PySCF: a search of its configurations in r²SCAN, and then LDA, PBE0, ωB97M-V, Hartree–Fock, MP2 and CCSD(T) (2 atoms): 2,056 s on 16 vCPUs (AMD EPYC).", "a search of the pair's configurations, in all-electron Hartree–Fock in PySCF (2 atoms): 150 s on 16 vCPUs (AMD EPYC).", "all-electron r²SCAN single points without spin in PySCF, of the pair and its atoms (2 atoms): 37 s on 16 vCPUs (AMD EPYC)."]}